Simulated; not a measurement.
{"formula": "CsAgUSe3", "space_group": "Cmcm", "property": "effective masses", "method": {"name": "r²SCAN+rVV10 without spin–orbit coupling or phonons, as the bare bands' conductivity masses, averaged over each edge's carriers at 300 K", "program": "The DFT code and BoltzTraP2 26.3.1", "known_error": "We have no test on magnets or on bands as narrow as its electrons', whose masses depend strongly on the functional, and whose real carriers often hop as small polarons."}, "notes": ["A carrier's mass is the harmonic mean over directions.", "The distance to the next band is the least at one k-point, among the states within 0.1 eV of the edge.", "A density-of-states mass is that of one band with both spins which would hold as many carriers.", "The moments are held in their order, which a real crystal may have lost at 300 K. Another order, even of nearly the same energy, can halve or double a heavy mass.", "In reality an actinide's 5f bands are much changed by spin–orbit coupling and by correlation, which are left out, so the figures for any edge that is made of them are only a rough guide.", "Coordinates of k are in the reciprocal axes of the conventional cell.", "The remaining notes are on the crystal's structure and ground state.", "A partly filled 5f shell has several states in r²SCAN, and a calculation can end in one that is up to 0.1 eV per atom above the lowest, with another gap and another ranking of the magnetic orders.", "The ground state's moments on uranium are the spins alone, without the orbital moments that spin–orbit coupling brings. The real moments on uranium, and their order, may be quite different, or they may vanish.", "r²SCAN puts the filled 5f levels of uranium too high and the empty ones too low, so the real gap may be much wider than r²SCAN's.", "The ground state's two gaps alone don't show whether spin–orbit coupling has inverted the bands.", "With spin–orbit coupling a gap in r²SCAN+rVV10 is usually too narrow, unless the bands are inverted, so it needn't be nearer the real one than the gap without.", "r²SCAN+rVV10 can choose the wrong magnetic order, or give one to a crystal that really has none."], "caution": "Some of these results are doubtful; see the notes after them.", "values": {"electron_mass_mₑ": 5.3, "electron_masses_by_direction_mₑ": {"along a": 2.2, "along c": 14, "along b": 31}, "electron_density_of_states_mass_mₑ": 5.9, "effective_density_of_conduction_states_at_300_K_per_cm3": 3.6e+20, "conduction_bottom_at": "zone-boundary point k = (0.5, 0.5, 0)", "distance_to_the_next_conduction_band_of_its_spin_eV": 0.0, "distance_to_the_conduction_bottom_of_the_other_spin_eV": 0.93, "hole_mass_mₑ": 1.8, "hole_masses_by_direction_mₑ": {"along a": 0.83, "along c": 2.4, "along b": 31}, "hole_density_of_states_mass_mₑ": 1.6, "effective_density_of_valence_states_at_300_K_per_cm3": 5.3e+19, "valence_top_at": "Γ", "distance_to_the_next_valence_band_of_its_spin_eV": 0.04, "distance_to_the_valence_top_of_the_other_spin_eV": 0.9}, "structure": {"cell": {"a": 4.271, "b": 15.541, "c": 10.872}, "sites": [["Cs", "4c", 0, 0.2546, 0.25], ["Ag", "4c", 0, 0.5423, 0.25], ["U", "4a", 0, 0, 0], ["Se", "4c", 0, 0.9407, 0.25], ["Se", "8f", 0, 0.3795, 0.5392]], "relaxed_in": "r²SCAN+rVV10", "starting_structure": "a measured one from the Crystallography Open Database"}, "ground_state": {"method": "r²SCAN+rVV10", "program": "dft", "energy_above_hull_meV_per_atom": 0, "magnetic_order": "ferromagnetic", "kind_of_order_is_decided_in_this_method": false}, "notes_on_the_results": {"notes": ["HSE06 puts the conduction bottom at zone-boundary point k = (0.5, 0.5, 0.5), so the electrons' masses may differ from these.", "The gap of these bands, 0.34 eV, is well under HSE06's, 1.87, so their edges may be other states than the real ones, or have other shapes.", "The remaining notes are on the crystal's structure and ground state.", "The magnetic order is undecided, since the states that were compared may fill their orbitals differently."]}, "run_times": {"this_property": ["r²SCAN+rVV10 single point with band energies, 6 runs (12 atoms, 120 k-points, spin-polarised): from 4.0 min (bands at 253 k-points) to 6.7 min (bands at 205 k-points) on 16 vCPUs (AMD EPYC), summing to 30 min.", "BoltzTraP2, band interpolation and Boltzmann transport (12 atoms, 8 bands, 452 irreducible k-points): 5 s on 4 vCPUs (AMD EPYC).", "Together these used 8.1 vCPU-hours."]}}